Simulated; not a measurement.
{"formula": "Ba3W2O9", "space_group": "R-3c", "property": "core-level shift in X-ray photoemission", "of": {"line": "Ba 3d", "reference": "barium, in space group 229"}, "method": {"name": "r²SCAN without spin–orbit coupling, with a core electron taken out of one atom in a supercell of 56 atoms, and the valence electrons relaxed (ΔSCF). Our own script subtracts the reference crystal's result", "program": "VASP 6.6.1, with our DFT code and pydefect 0.10.1 for a charged supercell's images", "known_error": "In our tests on 16 lines of oxides with a gap, 11 shifts were 0.4 to 1.5 eV above the measured ones, by 1.1 on average, and the others, which were Ti's and those of the narrow-gap Bi₂O₂Se, were up to 0.8 below them."}, "notes": ["The hole leaves the supercell charged. The screening part includes a correction of +0.56 eV for its periodic images, with the electrons' permittivity of 3.8 to 3.9 that our DFT code gives in r²SCAN.", "Counted from the valence band's top, as the known error's measurements of such crystals are too, a shift tells as much of that top as of the atom's charge. Counted from the Fermi level, as most spectra are, the line would lie higher by up to that top's real distance from the conduction band. The top is r²SCAN's, whose error differs between kinds of state, so a small shift between two crystals with unlike tops may be the functional's.", "A positive shift is a higher binding energy than the reference's. The initial-state part is from the level's depth in the ground state, and the screening part is positive where the hole is screened less well than in the reference. Satellites, vibrations and surfaces are left out.", "The level's depth is from the crystal's own cell, and the screening part from two runs of the supercell with the same settings, with the hole and without. There the hole's atom is a species of its own, and the others may have softer PAW files.", "The reference was calculated at its measured structure.", "The remaining notes are on the crystal's structure and ground state.", "In a wide-gap oxide of Ti, V, Nb, Ta, Mo or W, the gap in r²SCAN is typically 0 to 15% below the measured edge of absorption, by our tests."], "structure": {"cell": {"a": 10.159, "c": 13.996}, "sites": [["Ba", "18e", 0.3291, 0, 0.25], ["W", "12c", 0, 0, 0.145], ["O", "18e", 0.8549, 0, 0.25], ["O", "36f", -0.0014, 0.1604, 0.0896]], "relaxed_in": "r²SCAN", "starting_structure": "a measured one from the Crystallography Open Database"}, "values": {"binding_energy_from_the_valence_band_top_eV": 778.37, "binding_energy_shift_eV": -2.13, "initial_state_part_eV": -4.16, "screening_part_eV": 2.03, "counted_from": "the valence band's top", "reference_counted_from": "the Fermi level"}, "ground_state": {"method": "r²SCAN", "program": "our DFT code", "energy_above_hull_meV_per_atom": 0, "magnetic_order": "none"}, "run_times": {"this_property": ["Our DFT code, r²SCAN DFPT permittivity and Born charges with their ground state (28 atoms, 3×3×3 k-mesh, 4×4×4 k-mesh for the field's response in a reduced basis): 2.9 min on 16 vCPUs (Intel Xeon).", "pydefect, image-charge correction: 3 s on 4 vCPUs (AMD EPYC).", "Its runs, timed or not, include those on its reference."]}}